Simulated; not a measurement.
{"compound": "Cr(C5H5)(CO)3H", "formula": "C8H6CrO3", "g_per_mol": 202.1, "ligands_with_charges_guessed_from_their_bond_lengths": {"C5H5": "c1cc[cH-]c1, bound by 5 C", "CO": "[C-]#[O+], bound by 1 C", "H": "[H-], bound by 1 H"}, "crystal": "The start is a measured structure (at 198 K, Burchell et al., 2009, doi:10.1039/b902612f; COD 7001750). As it's used here, it's in P2_1/c and is made of molecules, with 4 C8H6CrO3 in a primitive cell.", "method": "Plane-wave PAW DFT in VASP 6.6.1, at 520 eV, without spin–orbit coupling. rev-vdW-DF2 relaxed the crystal, with its cell and in its starting symmetry unless a mode at Γ proved clearly unstable, and the free molecule. r²SCAN-D4, r²SCAN+rVV10 and, in all but the dearest crystals, PBE0-D4 are single points on those structures. The compound is taken to stay this crystal and to evaporate whole: melting, other crystal forms, the loss of a ligand and decomposition weren't calculated, so a value doesn't show that it can be sublimed. Each molecule is in a cube that keeps it over 9 Å from its images, with a dipole correction. The crystal's k-mesh is 2×2×2 for its energies, in a primitive cell of 7.1×10.7×11.3 Å. PBE0's exact exchange is cut off at 7 Å in both phases. No larger or smaller molecule was tried in the vapour. Every method shares rev-vdW-DF2's harmonic vibrations. The crystal has no thermal expansion or disorder, which overstates the entropy of sublimation and the pressure. The gas is ideal, with one conformer and any mirror image. Above its melting point the real pressure is the liquid's, which is lower. The vibrations come from finite differences, of 0.007 Å in the gas and 0.007 Å in the crystal, in a cell of 144 atoms at one k-point, with Phonopy and no dipole–dipole correction. Imaginary modes count as real, and none as under 8 cm⁻¹. By our own approximation, each group that can turn has a weak further spring, so that its entropy tends to a free rotor's and doesn't grow without limit.", "known_errors": ["In a check against measurements, rev-vdW-DF2 met our marks for enthalpies and temperatures, but missed our mark for changes between like compounds. They're mostly halides, carbonyls, cyclopentadienyls and β-diketonates, with no amide or alkoxide. Some vibrations, single points and gases' shapes were redone after its first scores.", "On 69 measured crystals the enthalpy's mean error was 13% in rev-vdW-DF2, 13% in r²SCAN-D4, 19% in r²SCAN+rVV10 and 11% in PBE0-D4, with biases of +8%, +3%, +17% and +3%. Part of that is the measurements', as two of one compound differ by 13% on average, in the 39 that have several. In rev-vdW-DF2 the change between 92 like pairs was off by 14 kJ/mol (81% of its mean size), with the right sign in 40 of the 53 changes of 10 kJ/mol or more.", "On 29, the kelvins at which a measured pressure is reached were off by 8%, 12%, 8% and 12%, in that order of methods, and the pressures by a mean 1.0, 1.6, 1.0 and 1.7 powers of ten. For the 16 metal-organics, hypothetical packings included, log10 of the calculated pressure over the measured one averaged +1.2, +1.9, +0.1 and +2.4, and 9 M(acac)3's entropies of sublimation were 12 to 20% too high, which r²SCAN+rVV10's high enthalpies offset.", "Hypothetical packings were off by 24% in 25 enthalpies and 15% in 6 temperatures, in rev-vdW-DF2. The worst temperature, ZrBr4's, was off by -44%.", "A second DFT program, our DFT code, repeated 44 early crystals' static energies on the same structures. It differed by a mean 1.5% in r²SCAN+rVV10, but was always lower in rev-vdW-DF2: by 4 to 7% for compounds with carbon, and by up to 18% for halides.", "In small crystals, 680 eV (six tested) or finer grids (five) moved the static energies by 0.6% at most. Another 3 Å on the least vacuum and the mesh's least repeat (eleven) moved them by up to 0.3%, or 2% in SbI3. A larger cell for the vibrations moved six crystals' entropies by up to 1.6%, and their lowest optical modes by up to 7%, but in 39 whose first cell had forces of over 0.04 eV/Å it moved the entropy by up to 6%, and in 17 of those a low mode by 10 to 58%. ", "For a random 30 early molecules of over 35 atoms, a longer search of the gas's shapes, from another seed, gained at most 0.6 kJ/mol (0.3% of the static energy). "], "spin": {"net_unpaired_electrons": "0", "about": "No other spin of the crystal's own molecule was calculated."}, "sublimation": [{"change": "Cr(C5H5)(CO)3H, crystal → Cr(C5H5)(CO)3H, gas", "static_energy_kJ_per_mol": {"rev-vdW-DF2": 83.8, "r²SCAN-D4": 81.4, "r²SCAN+rVV10": 89.5, "PBE0-D4": 80.1, "range": "9.4 kJ/mol, 11% of their mean size"}, "enthalpy_at_298_K_kJ_per_mol": {"rev-vdW-DF2": 79.3, "r²SCAN-D4": 76.8, "r²SCAN+rVV10": 85.0, "PBE0-D4": 75.6, "range": "9.4 kJ/mol, 12% of their mean size"}, "entropy_at_298_K_and_1_bar_J_per_mol_K": 195, "zero_point_change_kJ_per_mol": -2.2}], "vapour_pressure_over_the_crystal": {"°C": [0, 25, 50, 100], "log10_Pa": {"rev-vdW-DF2": [0.0], "r²SCAN-D4": [0.5, 1.7, 2.8, 4.4], "r²SCAN+rVV10": [-1.1, 0.3, 1.5, 3.3], "PBE0-D4": [0.7, 1.9, 3.0, 4.6]}, "K_at_which_it_is_133_Pa_(1_Torr)": {"rev-vdW-DF2": 317, "r²SCAN-D4": 307, "r²SCAN+rVV10": 340, "PBE0-D4": 302, "range": "38 K, 12% of their mean size"}}, "parts_of_the_first_static_energy_kJ_per_mol": {"parting_the_rigid_molecules_in_rev-vdW-DF2": 86.2, "their_relaxing_in_the_gas_in_rev-vdW-DF2": -2.4, "the_D4_term_of_r²SCAN-D4": 46.2, "the_D4_term_of_PBE0-D4": 80.0}, "in_rev-vdW-DF2": {"mean_bonds_Å": {"measured": {"Cr–C": 2.046}, "relaxed_crystal": {"Cr–C": 2.057}, "gas": {"Cr–C": 2.057}}, "crystal": {"density_g_per_cm3": 1.704, "short_contacts_between_molecules_Å": {"H···H": 1.64, "O···H": 2.37, "O···C": 3.18, "Cr···C": 4.29}, "lowest_optical_modes_at_Γ_cm-1": "24 27 34 36 38 40 44 45 48 50 55 62", "space_group": "P2_1/c", "hall_symbol": "-P 2ybc", "cell_Å_and_degrees": [10.733, 7.118, 12.058, 90.0, 121.183, 90.0], "fractional_sites": "Cr 0.7712 0.5119 0.3031; O 0.8476 0.8398 0.4828; O 0.6555 0.8086 0.0966; O 0.0151 0.4620 0.2532; C 0.8145 0.7140 0.4102; C 0.7007 0.6907 0.1760; C 0.9178 0.4850 0.2696; C 0.7550 0.2065 0.3077; C 0.6327 0.2765 0.1907; C 0.7483 0.2827 0.4140; C 0.5514 0.3966 0.2253; C 0.6229 0.4003 0.3631; H 0.8383 0.1119 0.3147; H 0.6058 0.2437 0.0927; H 0.8265 0.2562 0.5162; H 0.4520 0.4721 0.1584; H 0.5891 0.4812 0.4195; H 0.9312 0.5281 0.4279"}, "gas": {"Cr(C5H5)(CO)3H": {"search": "The learned potential OrbMol-v2 relaxed 24 shaken starts, with any groups turned, and no other isomer tried. DFT relaxed the shape that it has in the crystal's start, and the potential's lowest. They ended within 0.3 kJ/mol. One ring was then turned halfway to its next atom and it was relaxed again, which gained under 0.3 kJ/mol, if anything.", "ligand_atoms_at_bonding_distance": "Cr has 8 C and 1 H", "dipole_D": 4.42, "symmetry_within_0.3_Å": {"symmetry_number": 1}, "lowest_modes_cm-1": "33 87 88 94 119 127 337 349 372 402 457 480", "structure_Å": "Cr -0.143 -0.015 -0.013; O -1.412 2.478 1.060; O 1.889 0.474 2.144; O -0.969 -2.311 1.727; C -0.904 1.507 0.657; C 1.102 0.284 1.302; C -0.634 -1.409 1.064; C 0.089 -1.398 -1.706; C 1.344 -0.796 -1.401; C -0.814 -0.367 -2.090; C 1.213 0.615 -1.598; C -0.122 0.876 -2.022; H -0.142 -2.459 -1.653; H 2.241 -1.318 -1.080; H -1.854 -0.503 -2.374; H 1.994 1.357 -1.453; H -0.541 1.852 -2.253; H -1.702 -0.119 0.276"}}}, "run_times": ["r²SCAN single point on a molecule, to choose its spin, in VASP (18 atoms): 56 s on 16 vCPUs (Intel Xeon).", "rev-vdW-DF2 relaxation of a crystal and its cell in VASP (72 atoms): 1,258 s on 16 vCPUs (Intel Xeon).", "rev-vdW-DF2 force constants of a crystal by finite differences in VASP, 2 runs (144 atoms): 5,902 to 6,829 s each on 16 vCPUs (Intel Xeon).", "phonons and free energies from the force constants, in Phonopy (72 atoms): 4 s on 4 vCPUs (Intel Xeon).", "single points on a crystal, up to r²SCAN+rVV10, in VASP (72 atoms): 470 s on 16 vCPUs (AMD EPYC).", "single points on a crystal, up to PBE0, in VASP (72 atoms): 3,281 s on 16 vCPUs (AMD EPYC).", "rev-vdW-DF2 single point on a molecule in its crystal's shape, in VASP (18 atoms): 95 s on 16 vCPUs (Intel Xeon).", "a search of a molecule's shapes, with the learned potential OrbMol-v2 (18 atoms): 37 s on 8 vCPUs (AMD EPYC).", "rev-vdW-DF2 relaxation of a molecule in VASP, 3 runs (18 atoms): 466 to 1,435 s each on 16 vCPUs (AMD EPYC, Intel Xeon).", "rev-vdW-DF2 force constants of a molecule by finite differences in VASP (18 atoms): 2,275 s on 16 vCPUs (AMD EPYC).", "single points on a molecule, up to r²SCAN+rVV10, in VASP (18 atoms): 326 s on 16 vCPUs (Intel Xeon).", "single points on a molecule, up to PBE0, in VASP (18 atoms): 178 s on 16 vCPUs (AMD EPYC)."]}